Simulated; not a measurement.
{"formula": "Ba2VO3(PO4)", "space_group": "Cm", "property": "electric field gradients and quadrupole couplings", "method": {"name": "r²SCAN", "program": "dft", "known_error": "In our tests on 74 crystals, 83 quadrupole couplings of various elements lay typically 10% from the measured ones, and within 25% four times in five, though small ones can be far off."}, "notes": ["The gradients are for atoms at rest. Vzz is the tensor's principal value of largest size. A coupling is the size of eQVzz/h, for the isotope's tabulated quadrupole moment Q (Stone, IAEA, INDC(NDS)-0833, 2021). A site's number counts its element's sites in the structure's order.", "The remaining notes are on the crystal's structure and ground state.", "In our tests on thirteen oxides of pentavalent V, the gap in r²SCAN was from 13% narrower than the measured one to 30% wider, and more often wider."], "caution": "The crystal's structure or ground state is in some doubt; see the notes after the results.", "structure": {"cell": {"a": 7.762, "b": 10.134, "c": 4.956, "beta": 99.31}, "sites": [["Ba", "4b", 0, 0.2009, 0], ["V", "2a", 0.306, 0, 0.5603], ["P", "2a", 0.7226, 0, 0.4216], ["O", "2a", 0.1748, 0, 0.257], ["O", "2a", 0.5332, 0, 0.5114], ["O", "2a", 0.8559, 0, 0.6836], ["O", "4b", 0.2658, 0.1368, 0.7326], ["O", "4b", 0.2342, 0.3746, 0.2533]], "relaxed_in": "r²SCAN", "starting_structure": "a calculated one from the Open Quantum Materials Database"}, "values": {"sites": {"Ba": {"Vzz_1e21_V_per_m2": 10.4, "asymmetry": 0.47, "isotope": "137Ba", "quadrupole_coupling_size_MHz": 59.1, "highest_NQR_line_MHz": 30.6}, "V": {"Vzz_1e21_V_per_m2": 3.19, "asymmetry": 0.17, "Vzz_axis": "towards a neighbouring O", "isotope": "51V", "quadrupole_coupling_size_MHz": 4.01, "highest_NQR_line_MHz": 0.856}, "P": {"Vzz_1e21_V_per_m2": 4.86, "asymmetry": 0.1}, "O1": {"Vzz_1e21_V_per_m2": -2.24, "asymmetry": 0.39, "isotope": "17O", "quadrupole_coupling_size_MHz": 1.39, "highest_NQR_line_MHz": 0.405}, "O2": {"Vzz_1e21_V_per_m2": 10.3, "asymmetry": 0.06, "isotope": "17O", "quadrupole_coupling_size_MHz": 6.35, "highest_NQR_line_MHz": 1.9}, "O3": {"Vzz_1e21_V_per_m2": 8.49, "asymmetry": 0.02, "isotope": "17O", "quadrupole_coupling_size_MHz": 5.25, "highest_NQR_line_MHz": 1.58}, "O4": {"Vzz_1e21_V_per_m2": -2.22, "asymmetry": 0.55, "isotope": "17O", "quadrupole_coupling_size_MHz": 1.37, "highest_NQR_line_MHz": 0.391}, "O5": {"Vzz_1e21_V_per_m2": 8.52, "asymmetry": 0.19, "isotope": "17O", "quadrupole_coupling_size_MHz": 5.27, "highest_NQR_line_MHz": 1.57}}}, "ground_state": {"method": "r²SCAN", "program": "dft", "energy_above_hull_meV_per_atom": 74, "magnetic_order": "none"}, "notes_on_the_results": {"notes": ["By Löwdin's projections, V's d orbitals hold 3.28 electrons, and dxy + dx²−y² − (dxz + dyz)/2 − dz² is +0.17, with z along the axis of Vzz. These counts move charge from anions to cations, so they compare only between sites with like neighbours, and to about 0.03 electron. A positive imbalance makes Vzz more positive, but uneven p orbitals, which aren't counted, often outweigh it.", "The remaining notes are on the crystal's structure and ground state.", "The crystal's relaxation moved far from the starting structure."]}, "run_times": {"this_property": ["r²SCAN single point with electric field gradients (11 atoms, 216 k-points): 28 s on 4 vCPUs (AMD EPYC).", "r²SCAN single point (11 atoms, 216 k-points): 38 s on 4 vCPUs (AMD EPYC).", "Together these used 4.4 vCPU-minutes."]}}